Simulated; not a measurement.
{"formula": "Ba2Ag2Al", "space_group": "C2/c", "property": "electric field gradients and quadrupole couplings", "method": {"name": "r²SCAN", "program": "dft", "known_error": "In our tests on 74 crystals, 83 quadrupole couplings of various elements lay typically 10% from the measured ones, and within 25% four times in five, though small ones can be far off."}, "notes": ["The gradients are for atoms at rest. Vzz is the tensor's principal value of largest size. A coupling is the size of eQVzz/h, for the isotope's tabulated quadrupole moment Q (Stone, IAEA, INDC(NDS)-0833, 2021)."], "caution": "Some of these results are doubtful; see the notes after them.", "structure": {"cell": {"a": 10.926, "b": 6.451, "c": 8.834, "beta": 102.53}, "sites": [["Ba", "8f", 0.1537, 0.1235, 0.155], ["Ag", "8f", 0.1163, 0.3828, 0.4996], ["Al", "4e", 0, 0.6285, 0.25]], "relaxed_in": "r²SCAN", "starting_structure": "a calculated one from the Alexandria database"}, "values": {"sites": {"Ba": {"Vzz_1e21_V_per_m2": 6.09, "asymmetry": 1.0, "isotope": "137Ba", "quadrupole_coupling_size_MHz": 34.8, "highest_NQR_line_MHz": 20.1}, "Ag": {"Vzz_1e21_V_per_m2": 13.5, "asymmetry": 0.41}, "Al": {"Vzz_1e21_V_per_m2": -0.23, "asymmetry": 0.16, "Vzz_axis": "towards a neighbouring Ag", "isotope": "27Al", "quadrupole_coupling_size_MHz": 0.83, "highest_NQR_line_MHz": 0.248}}}, "ground_state": {"method": "r²SCAN", "program": "dft", "energy_above_hull_meV_per_atom": 37, "magnetic_order": "none"}, "notes_on_the_results": {"notes": ["By Löwdin's projections, Al's p orbital along the axis of Vzz holds 0.85 electrons, and the two across it 0.85 each on average. These counts move charge from anions to cations, so they compare only between sites with like neighbours, and to about 0.03 electron. In our tests an imbalance of under 0.2 electron followed the gradient poorly.", "At Ba and Ag, a coarser mesh of k-points may change the gradient by up to a quarter, or by 0.04 × 10²¹ V/m² where it is small.", "Where the asymmetry is near 1, Vzz's sign and axis say little."]}, "run_times": {"this_property": ["r²SCAN single point with electric field gradients, 2 runs (10 atoms): 22 s (600 k-points) and 39 s (1,352 k-points) on 16 vCPUs (AMD EPYC).", "r²SCAN single point (10 atoms, 300 k-points): 18 s on 16 vCPUs (AMD EPYC).", "Together these used 21 vCPU-minutes."]}}